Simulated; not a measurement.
{"formula": "Hg2ZnS3", "space_group": "Cmc2_1", "property": "point defect", "of": {"defect": "interstitial Hg"}, "method": {"name": "HSE06 supercell at one k-point, with the atoms held where r²SCAN left them after a search in PBEsol, and corrected for its size", "program": "VASP 6.6.1, with our DFT code for the band gap and the permittivities, and pydefect 0.10.1 for the correction", "known_error": "This sort of defect wasn't checked systematically, but donors' levels deeper than 0.1 eV were 0.3 eV from measured ones on average, and anion vacancies' 0.5 eV."}, "notes": ["Charges from +2 to 0 were calculated, in a supercell of 48 atoms whose images lie 9.7 Å apart. There, at one mean-value k-point, away from Γ, VASP relaxed eight defect structures with PBEsol, and then, with r²SCAN, the best at each charge that the defect held. A relaxation stops, often at its first step in the second functional, once it is predicted to gain under 4 meV more in the first or 8 meV in the second, and that gain is counted. One that runs out of steps may have up to 50 meV left. The size correction (after Kumagai and Oba) uses a static permittivity of 15.1 to 16.4 by axis.", "Only its likeliest places were calculated, so a lower one may have been missed. Only the nearest neighbours are listed, so longer bonds may be left out.", "A shallow level's depth isn't the hybrid's own, since the model takes its mass and permittivity from the study in r²SCAN."], "caution": "Some of these results are doubtful; see the notes after them.", "structure": {"cell": {"a": 12.163, "b": 7.035, "c": 6.626}, "sites": [["Hg", "8b", 0.1621, 0.1712, 0], ["Zn", "4a", 0, 0.3397, 0.4985], ["S", "4a", 0, 0.3579, 0.8524], ["S", "8b", 0.1558, 0.1774, 0.3876]], "relaxed_in": "r²SCAN", "starting_structure": "a calculated one from the Alexandria database"}, "values": {"host_band_gap_eV": 1.26, "stable_charges": [2, 1, 0], "further_charges_may_be_stable": true, "transition_levels": [{"charges": "+2/+1", "above_valence_band_eV": 1.23, "below_conduction_band_eV": 0.02, "kind": "shallow donor"}, {"charges": "+1/0", "above_valence_band_eV": 1.26, "below_conduction_band_eV": 0.0, "kind": "shallow donor"}]}, "ground_state": {"method": "r²SCAN", "program": "our DFT code", "energy_above_hull_meV_per_atom": 27, "magnetic_order": "none"}, "notes_on_the_results": {"notes": ["VASP then ran HSE06 on three of the defect's structures and on the perfect cell, with the atoms held. Those are the states that were stable in r²SCAN or might become so, and the hybrid hasn't tested any other charge. The valence-band top is the perfect cell's highest level, moved by r²SCAN's step from its k-point to the true top, and the gap of 1.3 eV is HSE06's by our DFT code. These values leave out spin–orbit coupling, which narrows the ground state's gap by 0.02 eV.", "As the Fermi level rises through the gap, the defect's charge goes from +2 to +1, then 0. (+2/+1) is shallow: no deeper state of its electron was found, and a hydrogen-like model with a calculated band mass of 0.11 free-electron masses binds it by roughly 0.024 eV. (+1/0) is shallow: no deeper state of its electron was found, and a hydrogen-like model with a calculated band mass of 0.11 free-electron masses binds it by under 0.01 eV. No negative state was found to be stable in the gap.", "Counting from the valence-band top, the study from r²SCAN's energies, in the same gap, has (+2/+1) shallow, about 0.024 eV from the conduction-band bottom by a hydrogen-like model; (+1/0) shallow, under 0.01 eV from the conduction-band bottom by a hydrogen-like model.", "At a charge of +2, it has 2 S at 2.34 Å, and one Hg atom has moved 1.3 Å away from it.", "No run was made at a negative charge, since the search stops where PBEsol shows no level of the defect's own for more electrons, so such a state isn't ruled out.", "The remaining notes are on the crystal's structure and ground state.", "Without spin–orbit coupling, a narrow gap in r²SCAN of a compound of Sb, Te, Hg or Tl can be too wide as well as too narrow."]}, "run_times": {"this_property": ["Our DFT code, r²SCAN single point (12 atoms, 36 k-points): 11 s on 4 vCPUs (AMD EPYC).", "Our DFT code, HSE06 single point (12 atoms, 64 k-points): 1.7 min on 16 vCPUs (AMD EPYC).", "Our DFT code, r²SCAN single point with band energies (12 atoms, 64 k-points, bands at 4 k-points): 15 s on 4 vCPUs (AMD EPYC).", "Our DFT code, r²SCAN DFPT Γ-point phonons, permittivity and Born charges with their ground state (12 atoms, 126 k-points, further k-points of its own for the field's response): 1.8 min on 16 vCPUs (AMD EPYC).", "pydefect, finite-size charge corrections, 16 runs: 2 to 4 s each on 4 vCPUs, summing to 38 s.", "Its runs, timed or not, include those on the perfect crystal, and the semilocal search for the defect's structures."]}}